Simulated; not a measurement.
{"film": "NiSi2", "face": "NiSi₂(111)", "precursor": "Ni(CO)4", "co_reactants": ["SiCl4", "H2"], "about": "A calculated cycle of thermal atomic layer deposition (ALD), in growth on one face of the film itself, so it says nothing of nucleation on another material. Its values are calculated, and use a measurement only where they say so. The precursor and the process may never have been tried, and volatility wasn't calculated. * marks an adsorbed species, (g) a gas and (s) a solid. Formulas show which atoms are joined, and no multiple bonds.", "caveat": "In rev-vdW-DF2's tests of this slab with Cl, CO and an adatom, a finer k-mesh than the energies' moved an energy of adsorption by up to 0.02 eV (2.5%), a wider cell (where the site was the same) by 0.009 eV (1.1%), and more held layers by 0.01 eV (1.2%), where the percentages are of those energies' mean size.", "series": ["Thermal ALD on NiSi₂(111) with SiCl4 and then H2, in which the metal's precursor changes", "Thermal ALD on NiSi₂(111) from Ni(CO)4, in which the co-reactant changes", "Thermal ALD from Ni(CO)4 and SiCl4 and then H2, in which the film or its face changes"], "conditions": "Ni(CO)4 at 10 Pa for 2 s, then SiCl4 at 100 Pa for 10 s, then H2 at 100 Pa for 10 s, each followed by 5 s in vacuum.", "method": {"slab": "The slab was cut from the crystal at rev-vdW-DF2's lattice (a = 5.437 Å), and is 10.9 Å thick, with its lowest 50% of atoms held and Si outermost. In rev-vdW-DF2 it had the lowest surface energy of 18 endings of 9 low-index faces that aren't polar, each in its smallest cell, at chemical potentials midway between those of the film's equilibria with its two neighbouring solids.", "dft": "Plane-wave PAW DFT in our DFT code. Each adsorbed fragment and each step was calculated alone on a slab about 11 to 14 Å wide. Learned potentials proposed poses and paths, and rev-vdW-DF2 gave the structures and the adsorbates' harmonic vibrations. r²SCAN+rVV10, optB88-vdW and RPBE are single points on those. optB88-vdW is close kin to rev-vdW-DF2, so their agreement shows little. RPBE has no dispersion, and can leave a molecule unbound on those structures, which acts as a false barrier to its landing, so its kinetics means little for bulky precursors.", "network": "The steps were listed by rule: the loss of each ligand, the scissions of small fragments, chosen transfers of H and of ligands, and the ways to volatile products. A step outside that list may be faster. A metal complex or silane that any of our cycles doses is taken only in the pose in which it lands, even where a step makes it on the face. Some have a form that is lower by 0.2 to about 2 eV, so such a step can be far too slow. No step here joins C* to C2*, which can matter. ", "rates": "Harmonic transition-state theory, on the adsorbates' own modes less a saddle's lowest, with those under 50 cm⁻¹ raised to that, and ideal gases with their full entropy. There's no tunnelling, and equivalent paths count once. Diffusion and a molecule's landing in its adsorbed state are assumed to have no barrier. An atom joins or leaves a solid, with no barrier, as a bare adatom. On a flat face a lone one usually lies well above the solid, so the last ligand may leave more easily at a real step or island. A metal atom can also do so with one of the face's O, as at a kink, and in a further run with one halogen. Either can give etching, which may or may not be real. Where DFT's layers of a compound film's own elements, or of Al or Zn, gather into islands, atoms also pass straight between those and the solids, which can speed etching as well as growth, though a step's values are a lone adatom's. Other atoms first have to leave theirs.", "simulation": "Our own mean-field rate equations, with 15 sites a nm² and nothing fitted to measurements, ran from the clean face for up to 100 cycles. Residues can go on building up for thousands, so even a growth that isn't marked as still changing may later fall, or stop. By-products never return, one with a metal, Si or B but no C or H leaves no faster than its vapour pressure in that functional allows (where it isn't also a reactant, and the calculated solids and 100 Pa of O2 can make it up; RPBE's is often many powers of ten above the others', and can give false etching), and the face keeps its structure. In a cycle, residues stay on top and block the face, and a solid that their chemical potentials favour is only noted. The precursor was also run by itself, on the steps that all its cycles on this face share, and once more with its metal's carbides, nitrides, oxides and phosphides free to grow and one atomic layer of the film within reach. Any carbon of its own can also become graphite, with no barrier, in a third such run, and in no other. In those three its own O, and its N except on a nitride, are crowded as its other fragments are. No other solid has a surface of its own, so the model can miss the growth of an oxide that ends a real window. The cycles ended sooner only where they repeated exactly, or were very slow to integrate. Any others are marked as still changing if their deposit varied by over 5% plus 0.005 atoms a nm² in the last 30, unless they swing. A swing's mean can depend on the time steps. The metal and each calculated compound of the film's two elements can grow, with no barrier to nucleation or to mixing, though a bare metal atom reaches a compound only through its pure solid, and one atomic layer of the earlier film can react in each cycle, or in the whole of a reactant's run by itself. Many windows rest on that depth. Si or B that nothing takes up stays adsorbed, so its dose limits itself by assumption. Bare foreign adatoms that are under 1e-20 a site name no solid, unless the face also holds islands of them, or bare carbon chains.", "crowding": "A fragment's binding weakens as in DFT's layers of it, or of one with the same two or more atoms other than H, and steeply beyond the densest, which a small cell can make too sharp for a large ligand. Any other, and NH3, is raised by the layer's spreading pressure times its van der Waals footprint, and if it's volatile by at most its binding. Any attraction in DFT's layers is left out, unless single atoms gather into islands. A gas with a calculated vapour pressure counts as volatile above 1e-4 Pa, a sharp switch that can itself start or stop the growth. Only this cycle's own layers lend their curves, so another cycle on this face may crowd the same fragment differently. A molecule that may lie on top of the layer takes almost no room, so one that evaporates slowly can pile up past a layer. A metal complex's saddle is raised as its reactants are, and any other by the mean of its two sides. There are no hydrogen bonds between unlike species, so NH3 and H2O are hindered too much. In 5678 of our rev-vdW-DF2 calculations of a fragment or a saddle in a layer of another, made after this rule was chosen, the mean rise was 0.52 eV, and 0.80 eV by this rule, whose mean error was 0.50 eV (77% of the rises' mean size). 40% of those layers were of O, CO, Cl or F, and 75% on pure metals. A full layer can jam, since a step's products need their whole size in it, which can give a false lack of growth. Growth can be very sensitive to those sizes: making one residue 7% smaller cut one cycle's a hundredfold, and giving fragments that differ only in H their own sizes, in place of one, moved some onsets by over 200 K, in several functionals alike. The model also assumes that H crowds only H, that bare metal atoms crowd only each other, that a co-reactant's own O, N, halogen, Si, B, Al or Zn species crowd only each other (but for O beside a halide or oxide precursor), and that all the rest crowd each other. In DFT's layers those groups do crowd each other. The assumption stands in for a real layer's defects and for reactions on top of it, so the groups' amounts can add up to more than a real face holds. One further run has a single group."}, "checks_against_measurements": ["This model missed our pass mark against published processes (70% of each outcome right, and temperatures within 50 K, better than guessing their median and 75% in order). So did an earlier version, whose cases guided its changes. It ran at its own doses, on flat faces, and is fitted to no case, but wasn't built blind to any. Growth counted, self-limited or not, at any temperature that the paper tried, unless one foreign solid stayed favoured. The figures are rev-vdW-DF2's. Its new cases are too few for a pass. Of 6 processes that grew the metal, it grew it in 3, but all of those are just old cases with one more dose. In 6 that grew an oxide or a nitride, it grew no metal, but nothing else either. For 7 precursors, its temperatures of decomposition were a mean 219 K from the published ones (42% of the absolute temperature; +162 K with its sign), or 120 K (23%; +40 K) if their carbon can become graphite, against 85 K for guessing their median. Many of the published ones are only upper bounds, and one is disputed. On the old cases, which are no test of the changes, it grew the metal in 19 of the 24 that did (RPBE in 4, and rev-vdW-DF2 in 2 if every adsorbate crowds every other), and wrongly in 3 of the 11 that didn't. It was off by 78 K (16%; +58 K) in 18 lowest reported temperatures of growth, against 47 K for guessing, and by 267 K (50%; +255 K) in 8 of decomposition, or 126 K (24%; +37 K) with graphite, against 86 K. Temperatures outside 50 to 650 °C count as those ends, and without graphite 9 of the 15 precursors didn't decompose below 650 °C. Most of the processes that grew the metal burn the ligands of Ru, Rh or Ir, and none confirms the model's growth from a chloride, or of a silicide or an aluminide.", "Against the tabulated enthalpies of 26 whole reactions of 12 precursors (halides, carbonyls and RuO₄), for each molecule of precursor, the mean absolute error was 1.57 eV (47% of the mean size) in rev-vdW-DF2, 1.59 (47%) in r²SCAN+rVV10, 1.94 (57%) in optB88-vdW and 1.76 (52%) in RPBE. Every one was too far uphill in every method, so the methods' spread doesn't show this error. VASP repeated three of them in all but RPBE, and was a further 0.05 to 0.36 eV uphill (2% to 13% of the error). In rev-vdW-DF2, 93 differences between them of over 0.3 eV (5.1 on average) were 15% off, and 95% had the right sign. So rev-vdW-DF2 missed our pass mark (0.5 eV and 15%). For 3 that burn two precursors' ligands, the mean absolute error was 5.53 eV (8.9% of the mean size) in rev-vdW-DF2, 4.46 (7.1%) in r²SCAN+rVV10, 5.67 (9.1%) in optB88-vdW and 4.88 (7.8%) in RPBE. So rev-vdW-DF2 missed our pass mark (the same).", "Against 15 barriers of small molecules on Ru, Rh, Ir and NiAl, derived from measurements (three are those of functionals that match molecular beams, one of them RPBE), the mean absolute error was 0.41 eV (46% of the mean size) in rev-vdW-DF2, 0.50 (55%) in r²SCAN+rVV10, 0.35 (39%) in optB88-vdW and 0.16 (18%) in RPBE. On average rev-vdW-DF2 put the 7 from the gas 0.56 eV (77%) too low, the 5 splittings on the surface 0.29 eV (31%) too low and the 3 recombinations 0.28 eV (22%) too high. In rev-vdW-DF2, 29 differences between them of over 0.2 eV (0.87 on average) were 58% off, and 86% had the right sign. So rev-vdW-DF2 missed our pass mark (0.2 eV and 25%, with differences under 50% off and 85% right in sign). RPBE met it. Trends between faces are barely tested. No measured case had a halogen, a precursor or a large ligand, or was on Mo or a silicide.", "Against 9 binding energies of H, O and small molecules on Ru, Rh and Ir, derived from measurements, the mean absolute error was 0.33 eV (29% of the mean size) in rev-vdW-DF2, 0.49 (43%) in r²SCAN+rVV10, 0.33 (29%) in optB88-vdW and 0.29 (25%) in RPBE. In rev-vdW-DF2, all of them were too strong. RPBE's error is mostly that of NH₃ and two alkanes, which it binds too weakly or not at all. In rev-vdW-DF2, 7 differences between them of over 0.2 eV (0.61 on average) were 25% off, and 100% had the right sign. So rev-vdW-DF2 missed our pass mark (0.2 eV and 25%, with differences under 50% off and 85% right in sign). Trends between faces are barely tested. No measured case had a halogen, a precursor or a large ligand, or was on Mo or a compound."], "this_network": {"fragments": 57, "steps": {"with a saddle": 79, "with no saddle on their lowest proposed path": 2, "with an estimated top": 1, "dropped, since a fragment of theirs falls apart by itself": 2}, "layers": 16}, "how_steps_are_given": "Each functional's list is the reaction energy and the barrier (electronic, in eV), and log10 of the rate constant per second at 200, 300 and 400 °C. All are for the bare face, and count from reactants that lie apart, so crowding changes them. A rate is the constant times each reactant's coverage, and a landing's is for one site at its dose's pressure. The bonds and the prefactor are rev-vdW-DF2's, and the prefactor goes with the electronic barrier at 300 °C. The lists of fastest steps rank only scissions, chosen transfers and desorption, and not additions or most other reverse steps, which may be faster.", "cycle": {"simulation": "rev-vdW-DF2's at 250 °C", "outcome": "unlimited growth, off the film's composition", "its last cycle's balance for each Ni atom, to two figures, without traces but with side reactions, which an endless supply of gas can make huge": "Ni(CO)4(g) → 0.99 Ni(s) + 4 CO(g)", "route": "One closed route along that cycle's net flows, for one unit of Ni. Others run beside it, so its net reaction needn't be the balance. On balance this route takes up no SiCl4 and H2.", "net": {"reaction": "Ni(CO)4(g) → Ni(s) + 4 CO(g)", "electronic energy, and free energy at 200, 300 and 400 °C with each gas at 1 bar, in eV": {"rev-vdW-DF2": [2.85, 0.69, 0.28, -0.12], "r²SCAN+rVV10": [2.96, 0.81, 0.4, 0.0], "optB88-vdW": [2.76, 0.6, 0.19, -0.21], "RPBE": [2.65, 0.5, 0.09, -0.31]}, "agreement": "The functionals agree on the sign at 300 °C, where they differ by up to 0.31 eV, or 129% of its mean size.", "by_other_methods": {"about": "Enthalpy at 298 K, partly from measurement. The gases and the solid's free atoms are in each method, in Gaussians, with rev-vdW-DF2's vibrations. The atoms condense by their elements' measured enthalpies of sublimation (CRC Handbook, 2000), and a compound forms from its elements in rev-vdW-DF2. It has no spin–orbit coupling, whose lowering of a heavy atom would put deposition further downhill. No rate or simulation uses it. Against the tabulated enthalpies of 12 reductions of gaseous halides and oxides by H₂, the mean absolute error was 0.46 eV (20% of the mean size) in ωB97M-V, 0.55 (23%) in ωB97M(2) and 0.35 (15%) in CCSD(T). So ωB97M-V missed our pass mark (0.5 eV and 15%). On the 26 reactions by which the slabs' methods were checked, the mean absolute error was 0.72 eV (21% of the mean size) in ωB97M-V, 0.85 (25%) in ωB97M(2) and 0.32 (9.4%) in CCSD(T). On the 3 that burn ligands, the mean absolute error was 1.68 eV (2.7% of the mean size) in ωB97M-V, 1.68 (2.7%) in ωB97M(2) and 0.32 (2.1%) in CCSD(T) (on the 1 that gave a value). No scored case had Rh or Ir. The double hybrid ωB97M(2) can break down on Ni and Co complexes: it gives 4.0 eV for Ni(CO)4 → Ni + 4 CO, over twice CCSD(T)'s 1.9. No scored case had Co.", "enthalpy_at_25_°C_eV": {"CCSD(T)": 1.86, "ωB97M-V": 0.74, "ωB97M(2)": 4.01}}}, "doses": [{"dose": "Ni(CO)4", "sum": "Ni(CO)4(g) → Ni(CO)* + 3 CO(g)", "steps": [{"step": "Ni(CO)4(g) → Ni(CO)4*", "rev-vdW-DF2": [-0.37, 0.0, 3.8, 3.6, 3.4], "r²SCAN+rVV10": [-0.43, 0.0, 3.8, 3.7, 3.7], "optB88-vdW": [-0.5, 0.0, 3.8, 3.7, 3.7], "RPBE": [0.2, 0.2, -2.0, -1.4, -0.9]}, {"step": "Ni(CO)4* → Ni(CO)3* + CO*", "rev-vdW-DF2": [-0.16, 0.44, 7.4, 8.1, 8.7], "r²SCAN+rVV10": [-0.22, 0.42, 7.6, 8.3, 8.8], "optB88-vdW": [-0.1, 0.51, 6.7, 7.5, 8.1], "RPBE": [0.28, 0.98, 1.6, 3.4, 4.6], "bonds_at_the_saddle": "Ni–C 2.29 Å", "log10_prefactor": 12.0}, {"step": "Ni(CO)3* → Ni(CO)2* + CO*", "rev-vdW-DF2": [0.33, 0.33, 9.5, 10.0, 10.3], "r²SCAN+rVV10": [0.37, 0.37, 8.7, 9.3, 9.8], "optB88-vdW": [0.31, 0.31, 9.7, 10.2, 10.5], "RPBE": [0.21, 0.24, 9.9, 10.3, 10.6], "bonds_at_the_saddle": "Ni–C 2.64 Å", "log10_prefactor": 12.9}, {"step": "Ni(CO)2* → Ni(CO)* + CO*", "rev-vdW-DF2": [0.45, 0.72, 4.9, 6.2, 7.1], "r²SCAN+rVV10": [0.37, 0.67, 5.4, 6.6, 7.4], "optB88-vdW": [0.51, 0.79, 4.1, 5.5, 6.5], "RPBE": [0.41, 0.74, 4.5, 5.9, 6.9], "bonds_at_the_saddle": "Ni–C 2.32 Å", "log10_prefactor": 12.5}, {"step": "CO* → CO(g)", "times": "3", "rev-vdW-DF2": [0.26, 0.26, 13.0, 13.1, 13.1], "r²SCAN+rVV10": [0.31, 0.31, 12.6, 13.0, 13.1], "optB88-vdW": [0.27, 0.27, 13.0, 13.1, 13.1], "RPBE": [-0.03, 0.0, 13.0, 13.1, 13.1], "log10_prefactor": 15.4}]}, {"dose": "SiCl4", "sum": "Ni(CO)* → Ni(s) + CO(g)", "steps": [{"step": "Ni(CO)* → Ni* + CO*", "note": "Its lowest proposed path had no saddle. Any further barrier is the height of a pose on that path over the lowest one.", "rev-vdW-DF2": [1.27, 1.35, -1.1, 1.5, 3.3], "r²SCAN+rVV10": [1.35, 1.49, -2.6, 0.3, 2.3], "optB88-vdW": [1.24, 1.3, -0.6, 1.9, 3.6], "RPBE": [1.28, 1.38, -1.4, 1.2, 3.1], "log10_prefactor": 13.3}, {"step": "CO* → CO(g)", "values": "as above"}, {"step": "Ni* → Ni(s)", "reaction_energy_eV": {"rev-vdW-DF2": 0.28, "r²SCAN+rVV10": 0.28, "optB88-vdW": 0.23, "RPBE": 0.4}}]}]}, "competing_reactions": {"fastest_steps_of_each_reactant_and_ligand": {"Ni(CO)4*": [{"step": "Ni(CO)4* → Ni(CO)4(g)", "rev-vdW-DF2": [0.37, 0.37, 12.7, 13.1, 13.1], "r²SCAN+rVV10": [0.43, 0.43, 12.1, 12.7, 13.1], "optB88-vdW": [0.5, 0.5, 11.4, 12.1, 12.6], "RPBE": [-0.2, 0.0, 13.0, 13.1, 13.1], "log10_prefactor": 16.4}, {"step": "Ni(CO)4* → Ni(CO)3* + CO*", "values": "as above"}], "SiCl4*": [{"step": "SiCl4* → SiCl4(g)", "rev-vdW-DF2": [0.4, 0.4, 12.0, 12.6, 12.9], "r²SCAN+rVV10": [0.42, 0.42, 11.8, 12.4, 12.8], "optB88-vdW": [0.52, 0.52, 10.8, 11.6, 12.1], "RPBE": [-0.23, 0.0, 13.0, 13.1, 13.1], "log10_prefactor": 16.1}, {"step": "SiCl4* → SiCl3* + Cl*", "rev-vdW-DF2": [-1.06, 0.61, 5.9, 7.0, 7.8], "r²SCAN+rVV10": [-1.16, 0.79, 4.0, 5.4, 6.4], "optB88-vdW": [-1.07, 0.62, 5.8, 7.0, 7.8], "RPBE": [-0.8, 1.05, 1.3, 3.2, 4.5], "bonds_at_the_saddle": "Si–Cl 2.27 Å", "log10_prefactor": 12.4}], "H2*": [{"step": "H2* → H2(g)", "rev-vdW-DF2": [0.05, 0.05, 11.3, 11.2, 11.1], "r²SCAN+rVV10": [0.04, 0.04, 11.4, 11.3, 11.2], "optB88-vdW": [0.06, 0.06, 11.1, 11.1, 11.0], "RPBE": [-0.02, 0.0, 12.0, 11.8, 11.6], "log10_prefactor": 11.6}, {"step": "H2* → 2 H*", "rev-vdW-DF2": [-0.52, 0.8, 1.8, 3.0, 3.9], "r²SCAN+rVV10": [-0.79, 0.79, 1.9, 3.2, 4.0], "optB88-vdW": [-0.54, 0.83, 1.5, 2.8, 3.7], "RPBE": [-0.45, 0.91, 0.6, 2.1, 3.1], "bonds_at_the_saddle": "H–H 1.08 Å", "log10_prefactor": 10.1}], "CO*": [{"step": "CO* → CO(g)", "values": "as above"}, {"step": "CO* → C* + O*", "rev-vdW-DF2": [0.62, 1.52, -4.0, -1.3, 0.7], "r²SCAN+rVV10": [0.91, 1.75, -6.4, -3.2, -1.0], "optB88-vdW": [0.46, 1.42, -3.0, -0.4, 1.4], "RPBE": [0.69, 1.74, -6.3, -3.1, -0.9], "bonds_at_the_saddle": "C–O 2.42 Å", "log10_prefactor": 12.1}]}, "the_precursor_alone": {"about": "One dose and purge of the precursor on the clean face at 400 °C, in rev-vdW-DF2's simulation.", "gases_given_off_less_taken_up_per_nm2": {"CO(g)": 8.9, "Ni(CO)4(g)": -2.2}, "left_on_each_nm2": {"Si*": 1.4}, "one_of_its_routes": "NiSi2(s) + Ni(CO)4(g) → 2 NiSi(s) + 4 CO(g)", "steps": [{"step": "Ni(CO)4(g) → Ni(CO)4*", "values": "as above"}, {"step": "Ni(CO)4* → Ni(CO)3* + CO*", "values": "as above"}, {"step": "Ni(CO)3* → Ni(CO)2* + CO*", "values": "as above"}, {"step": "Ni(CO)2* → Ni(CO)* + CO*", "values": "as above"}, {"step": "Ni(CO)* → Ni* + CO*", "values": "as above"}, {"step": "CO* → CO(g)", "times": "4", "values": "as above"}, {"step": "Ni* → Ni(s)", "values": "as above"}, {"step": "NiSi2(s) → NiSi(s) + Si*", "times": "2", "reaction_energy_eV": {"rev-vdW-DF2": 0.1, "r²SCAN+rVV10": 0.3, "optB88-vdW": -0.01, "RPBE": 0.04}}, {"step": "1/2 Ni(s) + Si* → 1/2 NiSi2(s)", "times": "2", "reaction_energy_eV": {"rev-vdW-DF2": -0.59, "r²SCAN+rVV10": -0.73, "optB88-vdW": -0.47, "RPBE": -0.49}}]}, "by_thermodynamics": {"about": "Each reactant's most favourable overall reaction by itself or with the film, whatever its rate, among the calculated solids and this network's gases, by rev-vdW-DF2's free energy at 300 °C.", "Ni(CO)4": {"reaction": "7 NiSi2(s) + Ni(CO)4(g) → 8 NiSi(s) + 2 SiO2(s) + 4 SiC(s)", "electronic energy, and free energy at 200, 300 and 400 °C with each gas at 1 bar, in eV": {"rev-vdW-DF2": [-14.94, -12.99, -12.59, -12.2], "r²SCAN+rVV10": [-15.84, -13.89, -13.49, -13.09], "optB88-vdW": [-15.77, -13.82, -13.42, -13.03], "RPBE": [-11.51, -9.56, -9.16, -8.76]}, "agreement": "The functionals agree on the sign at 300 °C, where they differ by up to 4.33 eV, or 36% of its mean size."}, "SiCl4": "none", "H2": "none"}, "decomposition_in_the_gas": {"method": "Single points in Gaussian bases in our DFT code, on PBE0-D3(BJ) structures, for the single steps that a search with the learned potential OrbMol-v2 found likeliest. Saddles have transition-state theory's rates, and bonds that break without one a ceiling, from rejoining at every collision. The rates are for 10 Pa of the vapour in 100 Pa of N2, and are forward ones alone, so less is lost where the products rejoin. Surfaces, chains and routes of several steps aren't counted, and can be far faster. Against 5 measured rates of silanes' and aluminium alkyls' eliminations at high pressure, the rates were off by a mean factor of 18.1 in ωB97M-V, 19.8 in PBE0-D3(BJ) and 86.0 in r²SCAN-D4. As free-energy barriers, in ωB97M-V, 8 differences between them of over 0.2 eV (0.68 on average) were 29% off, and 100% had the right sign. So ωB97M-V missed our pass mark (tenfold, with differences under 50% off and 85% right in sign). No transition metal's rate was checked, nor the slowing at low pressure. These rates aren't in the simulation.", "Ni(CO)4": {"fastest_at_400_°C": "Ni(CO)4 → Ni(CO)3 + CO", "doubts": ["Some of these results are doubtful; see the notes after them."], "log10 of a ceiling on the calculated channels' forward rate per second at 200, 300 and 400 °C": {"ωB97M-V": [4.4, 5.4, 6.0], "PBE0-D3(BJ)": [3.4, 4.7, 5.5], "r²SCAN-D4": [1.8, 3.6, 4.7], "ωB97M(2)": [0.3, 2.5, 3.9], "CCSD(T)": [2.6, 4.2, 5.1]}, "notes_on_the_results": {"doubts": ["ωB97M-V's energy of Ni(CO)4 → Ni(CO)3 + CO is 29 kJ/mol below CCSD(T)'s 131 (both electronic), so the main value is unsure."]}}, "SiCl4": {"fastest_at_400_°C": "SiCl4 → SiCl3 + Cl", "log10 of a ceiling on the calculated channels' forward rate per second at 200, 300 and 400 °C": {"ωB97M-V": [-33.7, -25.2, -19.3], "PBE0-D3(BJ)": [-31.8, -23.6, -18.0], "r²SCAN-D4": [-31.6, -23.5, -17.9], "ωB97M(2)": [-33.3, -24.9, -19.1], "CCSD(T)": [-32.7, -24.4, -18.6]}}, "H2": {"fastest_at_400_°C": "H2 → 2 H", "log10 of a ceiling on the calculated channels' forward rate per second at 200, 300 and 400 °C": {"ωB97M-V": [-39.8, -31.6, -25.8], "PBE0-D3(BJ)": [-38.0, -30.1, -24.5], "r²SCAN-D4": [-39.4, -31.3, -25.6], "ωB97M(2)": [-39.8, -31.6, -25.8], "CCSD(T)": [-40.2, -31.9, -26.1]}}}}, "simulated_growth": {"about": "Simulated every 25 °C. Growth is the metal's atoms a nm² in the last cycle, and counts from 0.15. It's unlimited, as in chemical vapour deposition, if it's over 30 or if a dose of the precursor by itself still deposits over a quarter as much after 200 to 1,900 s of it, on the shared steps, which lack any traps or routes that this cycle's add. That deposit may then still be changing, by tenfold or more. What one reactant deposits otherwise is named at about that share, and etching is a net loss of the metal. Such rates assume an endless supply of gas. Self-limited growth needn't be saturated, since the cycle may clear the residues that stop a reactant by itself. A window is where growth is self-limited, the metal's share of the deposit is within 9 at.% of the film's, the precursor doesn't go on depositing with its residues, and no foreign solid is named. One is named only if it's favoured at the end of every dose (in unlimited growth, of the precursor's), among the elements and the incomplete set of compounds, nearly all binary, that were calculated. The face also has to hold over one atom a nm² of each of its foreign elements, even if only in whole ligands, so a solid may be favoured within a window too. Of several, the one that gains most for each of its atoms is named, though another may be more stable. All four functionals put every checked deposition from a halide, a carbonyl or RuO4 too far uphill, by about half of its enthalpy's mean size, so a lack of growth, or etching, may be false even where they agree.", "doubt": "Any metal from the precursor by itself grows at this compound face's rates, though it would soon cover the face, so such growth may be false. The precursor's carbon has no sink in the model's main runs, so any that stays shuts the face, and limits the growth by assumption. A lack of deposition by the precursor alone, or a window's upper end, is therefore no sign that it's stable. In the other limit, if its carbon can also become graphite with no barrier, which may be too easy, the precursor alone first goes on depositing at 275 °C in rev-vdW-DF2. Only bare C atoms and chains become graphite, so any other fragments can jam the face, and delay that by over 100 K. Near or below the simulated amounts of Ni*, DFT's layers rebuild the face or react, so their saturation is unsure, and a real face may go on reacting.", "rev-vdW-DF2": {"outcomes": {"50 to 100 °C": "no growth of NiSi2", "125 to 150 °C": "no growth of NiSi2, with solid SiO2 favoured", "175 to 225 °C": "no growth of NiSi2", "250 to 650 °C": "unlimited growth, off the film's composition"}, "°C": [100, 150, 200, 250, 300, 350, 400], "Ni in a cycle": [0, 0.1, 0.02, 0.29, 0.69, 1.2, 2.0], "Si in a cycle": [0, 0, 0, 0, 0.013, 0.084, 0.36], "Ni from the precursor alone, with no sink for its carbon": [0, 0, 0.03, 0.12, 0.6, 1.2, 2.0], "Ni from the precursor alone, if its residues can form solids, and its carbon graphite, with no barrier": [0, 0, 0.03, 0.12, 0.6, 1.2, 2.0], "still_changing_in_the_last_cycle": "175 to 225 °C", "earlier_cycles_that_did_grow_where_the_last_doesn't,_if_ten_or_more": {"175 °C": 32, "200 °C": 23, "225 °C": 19}, "C left in broken ligands by its first dose": [0, 0, 0, 0, 0, 0, 0], "at_225_°C_where_the_cycles_give_no_growth": {"left_on_each_nm2": {"Ni*": 16, "NiCl*": 4.0, "Ni(CO)*": 2.2, "Cl*": 0.45}, "most_limiting_step": "Ni(CO)4* → Ni(CO)3* + CO*, in the dose and purge of Ni(CO)4. Its barrier on the bare face is 0.44 eV. Made ten times faster both ways, it raises the growth a few cycles later from 0.11 to 0.26, the most of 5 tried that pile up no residue. Over the last 20 of 200 more cycles the mean growth is 0.26 with that haste, and 0.11 without."}}, "r²SCAN+rVV10": {"outcomes": {"50 to 125 °C": "no growth of NiSi2", "150 to 175 °C": "no growth of NiSi2, with solid SiO2 favoured", "200 to 225 °C": "no growth of NiSi2", "250 to 650 °C": "unlimited growth, off the film's composition"}, "°C": [100, 150, 200, 250, 300, 350, 400], "Ni in a cycle": [0, 0.0072, 0.03, 0.23, 1.1, 2.0, 4.6], "Si in a cycle": [0, 0, 0, 0, 0, 0.013, 0.058], "Ni from the precursor alone, with no sink for its carbon": [0, 0, 0.018, 0.082, 0.62, 2.0, 4.6], "Ni from the precursor alone, if its residues can form solids, and its carbon graphite, with no barrier": [0, 0, 0.018, 0.082, 0.62, 2.0, 4.6], "still_changing_in_the_last_cycle": "225 °C", "earlier_cycles_that_did_grow_where_the_last_doesn't,_if_ten_or_more": {"200 °C": 36, "225 °C": 16}, "C left in broken ligands by its first dose": [0, 0, 0, 0, 0, 0, 0], "at_225_°C_where_the_cycles_give_no_growth": {"left_on_each_nm2": {"Ni*": 16, "Ni(CO)*": 4.7, "NiCl*": 2.0, "H*": 1.1}, "most_limiting_step": "CO* → CO(g), in the dose and purge of Ni(CO)4. Its barrier on the bare face is 0.31 eV. Made ten times faster both ways, it raises the growth a few cycles later from 0.066 to 0.18, the most of 5 tried that pile up no residue. Over the last 20 of 200 more cycles the mean growth is 0.16 with that haste, and 0.069 without."}}, "optB88-vdW": {"outcomes": {"50 to 100 °C": "no growth of NiSi2", "125 °C": "no growth of NiSi2, with solid SiO2 favoured", "150 to 175 °C": "no growth of NiSi2", "200 to 650 °C": "unlimited growth, off the film's composition"}, "°C": [100, 150, 200, 250, 300, 350, 400], "Ni in a cycle": [0.0076, 0.0082, 0.19, 0.96, 1.7, 3.8, 5.4], "Si in a cycle": [0, 0, 0, 0, 0.021, 0.11, 0.41], "Ni from the precursor alone, with no sink for its carbon": [0, 0.0057, 0.063, 0.55, 1.7, 3.8, 5.4], "Ni from the precursor alone, if its residues can form solids, and its carbon graphite, with no barrier": [0, 0.0057, 0.063, 0.55, 1.7, 3.8, 5.4], "still_changing_in_the_last_cycle": "125 to 175 °C", "earlier_cycles_that_did_grow_where_the_last_doesn't,_if_ten_or_more": {"150 °C": 29, "175 °C": 21}, "C left in broken ligands by its first dose": [0, 0, 0, 0, 0, 0, 0], "at_175_°C_where_the_cycles_give_no_growth": {"left_on_each_nm2": {"Ni*": 16, "Ni(CO)*": 4.3, "NiCl*": 3.3, "Cl*": 1.8}, "most_limiting_step": "CO* → CO(g), in the dose and purge of Ni(CO)4. Its barrier on the bare face is 0.27 eV. Made ten times faster both ways, it raises the growth a few cycles later from 0.045 to 0.13, the most of 5 tried that pile up no residue. Over the last 20 of 200 more cycles the mean growth is 0.11 with that haste, and 0.049 without."}}, "RPBE": {"outcomes": {"50 to 650 °C": "no growth of NiSi2"}, "°C": [100, 150, 200, 250, 300, 350, 400], "Ni in a cycle": [0, 0, 0, 0, 0, 0, 0], "Si in a cycle": [0, 0, 0, 0, 0, 0, 0], "Ni from the precursor alone, with no sink for its carbon": [0, 0, 0, 0, 0, 0, 0], "Ni from the precursor alone, if its residues can form solids, and its carbon graphite, with no barrier": [0, 0, 0, 0, 0, 0, 0], "C left in broken ligands by its first dose": [0, 0, 0, 0, 0, 0, 0], "at_400_°C_where_the_cycles_give_no_growth": {"left_on_each_nm2": {"Si*": 1.5}, "most_limiting_step": "Ni(CO)4* → Ni(CO)3* + CO*, in the dose and purge of Ni(CO)4. Its barrier on the bare face is 0.98 eV. Made ten times faster both ways, it raises the growth a few cycles later from 1e-08 to 1e-07, the most of 14 tried that pile up no residue. Over the last 20 of 200 more cycles the mean growth is 1e-07 with that haste, and 1e-08 without."}}, "rev-vdW-DF2, if every adsorbate crowds every other": {"50 to 375 °C": "no growth of NiSi2", "400 to 650 °C": "self-limited growth, off the film's composition"}, "rev-vdW-DF2, if a metal atom can join or leave the film with one halogen, as at a kink": {"50 to 100 °C": "no growth of NiSi2", "125 to 150 °C": "no growth of NiSi2, with solid SiO2 favoured", "175 to 225 °C": "no growth of NiSi2", "250 to 650 °C": "unlimited growth, off the film's composition"}}, "one_simulated_cycle": {"about": "Cycle 100 of rev-vdW-DF2's simulation at 250 °C, on each nm². Only the largest amounts are given.", "doses": [{"dose": "Ni(CO)4", "gases_given_off_less_taken_up": {"CO(g)": 0.61, "Ni(CO)4(g)": -0.29, "H2(g)": 0.01}, "left_after_its_purge": {"Ni*": 16, "NiCl*": 4.0, "Ni(CO)*": 1.7, "Cl*": 0.49}, "change_in_solids": {"Ni(s)": -0.27}}, {"dose": "SiCl4", "gases_given_off_less_taken_up": {"CO(g)": 0.32, "H2(g)": 0.0062}, "left_after_its_purge": {"Ni*": 16, "NiCl*": 4.0, "Ni(CO)*": 1.4, "Cl*": 0.49}, "change_in_solids": {"Ni(s)": 0.31}}, {"dose": "H2", "gases_given_off_less_taken_up": {"CO(g)": 0.24, "H2(g)": -0.019}, "left_after_its_purge": {"Ni*": 16, "NiCl*": 4.0, "Ni(CO)*": 1.1, "Cl*": 0.49}, "change_in_solids": {"Ni(s)": 0.25}}]}, "simulated_window_up_to_400_°C": {"rev-vdW-DF2": "none", "r²SCAN+rVV10": "none", "optB88-vdW": "none", "RPBE": "none", "agreement": "No functional has one.", "rev-vdW-DF2, if every adsorbate crowds every other": "none", "rev-vdW-DF2, if a metal atom can join or leave the film with one halogen, as at a kink": "none"}}